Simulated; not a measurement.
{"formula": "LaCr2C2", "space_group": "I4/mmm", "property": "plasma frequency and Fermi velocity", "method": {"name": "r²SCAN", "program": "The DFT code and BoltzTraP2 26.3.1", "known_error": "In our tests on 28 metals, its plasma frequencies missed the measured ones by 13% in the median and were mostly too high, most of all in the magnets Fe and FeSn, at 1.7 and 2.6 times the measured."}, "notes": ["BoltzTraP2 interpolated the bands from 264 irreducible k-points. The sums over the Fermi surface are at 300 K, without spin–orbit coupling. The plasma frequency is Drude's, unscreened. All electrons are taken to have one mean free path λ, which isn't calculated. Correlations that make electrons heavier are left out.", "These are the figures of the magnetic order that is given, and can change much with that order.", "The remaining notes are on the crystal's structure and ground state.", "r²SCAN puts the magnetic metals Cr, Fe and Co too low in energy beside many of their compounds, so one that has been made can seem unstable, most of all where that element is among its competing phases.", "r²SCAN can give a metal moments that are too large, or that the real one lacks, and can choose the wrong order."], "structure": {"cell": {"a": 3.435, "c": 11.188}, "sites": [["La", "2a", 0, 0, 0], ["Cr", "4d", 0, 0.5, 0.25], ["C", "4e", 0, 0, 0.3475]], "relaxed_in": "r²SCAN", "starting_structure": "a calculated one from the Alexandria database"}, "values": {"plasma_frequency_eV": 3.36, "rms_fermi_velocity_1e5_m_per_s": 3.73, "resistivity_times_mean_free_path_1e-16_ohm_m2": 17.9, "lowest_plasma_frequency_eV": 1.97, "highest_plasma_frequency_eV": 3.87, "resistivity_times_mean_free_path_along_best_axis_1e-16_ohm_m2": 14.1, "resistivity_times_mean_free_path_along_worst_axis_1e-16_ohm_m2": 39.2}, "ground_state": {"method": "r²SCAN", "program": "dft", "energy_above_hull_meV_per_atom": 88, "magnetic_order": "antiferromagnetic"}, "notes_on_the_results": {"notes": ["The plasma frequency is 3.87 eV in the ab plane and 1.97 along c, with a root mean square of 3.36. On their own k-mesh, these sums have 0.41 states per eV and atom at the Fermi level.", "The resistivity times λ is 14.1 × 10⁻¹⁶ Ω m² in the ab plane and 39.2 along c, with a harmonic mean of 17.9."]}, "run_times": {"this_property": ["r²SCAN single point with band energies (5 atoms, 1,200 k-points, bands at 108 k-points, spin-polarised): 27 s on 4 vCPUs (AMD EPYC).", "r²SCAN single point with band energies, 2 runs (5 atoms, 1,200 k-points, spin-polarised): 12 s (bands at 264 k-points) and 13 s (bands at 320 k-points) on 16 vCPUs (AMD EPYC).", "BoltzTraP2, band interpolation and Boltzmann transport, 2 runs (5 atoms, 6 bands): 5 s (108 irreducible k-points) and 5 s (264 irreducible k-points) on 4 vCPUs (Intel Xeon).", "Together these used 9.1 vCPU-minutes."]}}